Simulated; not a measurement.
{"formula": "Mn3Co2RuAs3", "space_group": "Amm2", "property": "orbital make-up of the electronic states", "method": {"name": "r²SCAN, with Löwdin's projections of the states", "program": "our DFT code", "known_error": "In our tests on 61 crystals, our DFT code and VASP agreed within 0.05 eV on a centre and 1 point on a share nine times in ten, but another choice of orbitals often changes a share by 10 to 60% of itself, and typically moves a centre by 0.1 eV, or by 0.3 for an early metal's d and 0.7 for a metal's p."}, "notes": ["Our DFT code projects the states on free atoms' orbitals, made orthogonal by Löwdin's method, and our own script averages over energy, so counts and shares are approximate.", "A shell's centre is the mean energy of the middle 80% of its filled states, over all its element's atoms, and its marks are the means around their 10% and 90% points. Its count includes its share of the bonds, so a formally empty shell has one too.", "Energies are from the Fermi level, and states are counted down to −12 eV, or −17 for As 4s and As 4p. A shell may have gaps between its marks, so its centre is a mean and needn't be a level. Weight in a distant band can pull a mark far out, and the centre too.", "Densities of states are of both spins, and are converged to about 5%, except beside narrow peaks and in dips. Those at the Fermi level are averaged over about 0.1 eV, so beside a steep edge they take in its tail.", "The rest of the states lies in shells that aren't named, such as most elements' outer s, or in no orbital, as between the atoms. Most metals' empty p shells aren't projected on, so their neighbours' counts and shares take in part of that weight.", "The remaining notes are on the crystal's structure and ground state.", "r²SCAN puts the magnetic metals Cr, Fe and Co too low in energy beside many of their compounds, so one that has been made can seem unstable, most of all where that element is among its competing phases.", "r²SCAN can give a metal moments that are too large, or that the real one lacks, and can choose the wrong order.", "r²SCAN's large moments on Mn made several metals' volumes over 5% too large in our tests."], "structure": {"cell": {"a": 3.654, "b": 10.644, "c": 6.345}, "sites": [["Mn", "2a", 0, 0, 0], ["Mn", "4d", 0, 0.209, 0.3759], ["Co", "4e", 0.5, 0.1241, 0.7203], ["Ru", "2b", 0.5, 0, 0.3423], ["As", "2a", 0, 0, 0.6019], ["As", "4e", 0.5, 0.1704, 0.0845]], "relaxed_in": "r²SCAN", "starting_structure": "a calculated one, made by putting other elements into a structure from the Materials Project or the Crystallography Open Database and relaxing it with the learned potential PET-OMat"}, "values": {"filled_shells": {"Mn 3d": {"electrons_per_atom": 5.6, "centre_eV": -3.28, "lower_mark_eV": -5.2, "upper_mark_eV": -1.4}, "Co 3d": {"electrons_per_atom": 8.0, "centre_eV": -2.02, "lower_mark_eV": -4.3, "upper_mark_eV": -0.8}, "Ru 4d": {"electrons_per_atom": 7.5, "centre_eV": -2.78, "lower_mark_eV": -5.8, "upper_mark_eV": -0.8}, "As 4s": {"electrons_per_atom": 1.6, "centre_eV": -12.84, "lower_mark_eV": -13.7, "upper_mark_eV": -8.4}, "As 4p": {"electrons_per_atom": 3.9, "centre_eV": -5.23, "lower_mark_eV": -7.2, "upper_mark_eV": -2.1}}, "states_at_the_fermi_level_per_eV_per_atom": 0.48, "mean_states_per_eV_per_atom_in_ranges_from_the_fermi_level": {"−1.5 to 0 eV": 0.78, "−0.3 to 0 eV": 0.56, "0 to 0.3 eV": 0.51, "0 to 1.5 eV": 0.71}, "shares_at_the_fermi_level_percent": {"Co 3d": 31, "Mn 3d": 27, "As 4p": 16, "Ru 4d": 16, "As 4s": 3, "the rest": 7}, "states_at_the_fermi_level_per_eV_per_atom_of_its_element": {"Mn 3d": 0.38, "Co 3d": 0.66, "Ru 4d": 0.7, "As 4s": 0.038, "As 4p": 0.23}}, "ground_state": {"method": "r²SCAN", "program": "our DFT code", "energy_above_hull_meV_per_atom": 46, "magnetic_order": "ferromagnetic"}, "notes_on_the_results": {"notes": ["Within 1.5 eV of the Fermi level the density of states, per eV and atom and averaged over about 0.1 eV, is highest (1.63) at −1.45 eV. Within 1.5 eV of the Fermi level it is lowest (0.41) at −0.45 eV."]}, "run_times": {"this_property": ["Our DFT code, r²SCAN single point with density of states (9 atoms, 490 k-points, 2,592-point k-mesh for the density of states, spin-polarised): 2.2 min on 16 vCPUs (AMD EPYC)."]}}